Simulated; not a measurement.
{"formula": "NaV3(PO4)3", "space_group": "Ima2", "property": "Bader charges", "method": {"name": "r²SCAN+U (U = 1 eV on V), with Bader's analysis of the density", "program": "our DFT code", "known_error": "In our tests on over 100 crystals, our DFT code's and VASP's mean charges of an element differed by 0.01 e in the median, and by about 0.3 e at most, in perchlorates, where our DFT code's match a calculation with all the electrons."}, "notes": ["Sites are numbered by element in the order of the structure's list, and are given only where an element's atoms differ by 0.05 e or more.", "A Bader charge is not an oxidation state: in a salt it's usually smaller, and in an alloy it also counts how the atoms share the space.", "Our own script averages the atoms' charges, and gives any maximum of the density on a bond between two like atoms of a non-metal or metalloid to those atoms.", "The remaining notes are on the crystal's structure and ground state.", "In our tests on oxides, the gap in r²SCAN with a U missed measured ones by 0.5 eV on average, and was about as often too wide as too narrow.", "r²SCAN+U can choose the wrong magnetic order, or give one to a crystal that really has none.", "With a U, an order of the d orbitals can distort a crystal far more than it really does."], "values": {"mean_charges_e": {"Na": 0.92, "V": 1.9, "P": 3.87, "O": -1.52}, "charges_of_unlike_sites_e": {"V1": 1.97, "V2": 1.86, "O1": -1.53, "O2": -1.54, "O3": -1.49, "O4": -1.47, "O5": -1.53, "O6": -1.53, "O7": -1.55}, "mean_basin_volumes_Å3": {"Na": 9.9, "V": 8.6, "P": 2.8, "O": 14.7}}, "structure": {"cell": {"a": 13.248, "b": 6.438, "c": 10.543}, "sites": [["Na", "4b", 0.25, 0.1025, 0], ["V", "4a", 0, 0, 0.4838], ["V", "8c", 0.1336, 0.7455, 0.7314], ["P", "4b", 0.25, 0.5814, 0.9818], ["P", "8c", 0.0726, 0.2473, 0.7342], ["O", "4b", 0.25, 0.7227, 0.8604], ["O", "4b", 0.25, 0.736, 0.0957], ["O", "8c", 0.0048, 0.7097, 0.8443], ["O", "8c", 0.0081, 0.707, 0.1251], ["O", "8c", 0.1353, 0.0586, 0.7644], ["O", "8c", 0.135, 0.0649, 0.1973], ["O", "8c", 0.1553, 0.0512, 0.4834]], "relaxed_in": "r²SCAN+U (U = 1 eV on V)", "starting_structure": "a measured one from the Crystallography Open Database"}, "ground_state": {"method": "r²SCAN+U", "program": "our DFT code", "energy_above_hull_meV_per_atom": 0, "magnetic_order": "antiferromagnetic"}, "notes_on_the_results": {"notes": ["The basins leave out 2% of the cell, where the density is under 0.001 electrons per bohr³.", "The remaining notes are on the crystal's structure and ground state.", "The crystal's relaxation began in space group Imma with 38 atoms in the primitive cell, and didn't keep that symmetry.", "Against the structure on which the magnetic orders were first compared, the lowest one's relaxation shifts atoms by up to 0.18 Å."]}, "run_times": {"this_property": ["Our DFT code, r²SCAN+U single point with Bader charges (38 atoms, 256 k-points, spin-polarised): 6.2 min on 16 vCPUs (AMD EPYC)."]}}